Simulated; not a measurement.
{"title": "SiF₂ leaving (*Si)(*SiH)SiF₂, on Si(110), with one H on each top Si atom (after 1 HF)", "sort": "desorption of a product", "process": "chemical etching, by neutral molecules or atoms in a vacuum, with no ions, light or solvent", "equation": "(*Si)(*SiH)SiF₂ → the surface without it + SiF₂(g)", "notation": "A star marks an atom that is bound to the rest of the solid, a dot a dangling bond, and (g) one molecule or atom in the gas.", "surface": "Si(110), with one H on each top Si atom. On the reacting Si atom, F took the place of H. The surface had already been through (*Si)(*SiH)₂SiF + HF(g) → (*Si)(*SiH)SiF₂ + *SiH₂. Each earlier step gave the lowest such product that a search found, whatever its barrier.", "series": [{"series": "A surface atom desorbs with its end groups (the atom's end groups: F₂; the atom's bonds to the solid: 2; the earlier steps: 1 × HF; what leaves with it: F₂)", "what_changes": "the surface and its site", "here": "Si(110), with one H on each top Si atom; site 1; (*Si)(*SiH)SiF₂"}, {"series": "A surface atom desorbs with its end groups (the surface: Si(110), with one H on each top Si atom; the site: 1; the atom's end groups: X₂; the atom's bonds to the solid: 2; the earlier steps: 1 × HX; what leaves with it: X₂)", "what_changes": "the halogen X", "here": "F"}], "method": {"slab": "The slab was cut from the bulk crystal, with 5 atomic layers and an H-capped back. The lowest layer and its H are held. For this record DFT relaxed all but the 24 held atoms of the slab's 86 (Si₆₀H₂₄F₂), in a periodic cell of 11.53 by 10.87 Å at 90° (1.25 nm²) that is 25 Å high. The cell's sides and the held atoms' places were set beforehand, with our DFT code, another plane-wave PAW code.", "dft": "Plane-wave PAW DFT in VASP 6.6.1, with a cutoff of 500 eV, a 2×2 mesh of k-points shifted from Γ by 0.5 and 0.5 of a step, Gaussian smearing of 0.01 eV and a dipole correction. Each gas is one molecule in a box, at the same cutoff. The PAW datasets are VASP's F_GW_new, H_GW and Si, whose projectors are applied in real space on slabs. Structures were converged on r²SCAN+rVV10's own forces, to 0.03 eV/Å unless a doubt says otherwise, by our optimiser, in which a learned potential only chooses the next point. Each energy is then a single point from a fresh start, with its total moment held at a whole number. Where a closed shell on a slab had orbitals that polarise easily, or a narrow gap, a start with opposed moments was tried too, and a triplet if that won, if the gap was narrow or, in r²SCAN+rVV10, if one atom had filled and empty levels close together. A molecule with a small gap was tried at other total moments. Other methods began from r²SCAN+rVV10's moments, and on a slab kept an open shell's total. The lowest state is given, and that search can miss a lower one. The values in HSE06-D3(BJ), rev-vdW-DF2 and RPBE are such single points on r²SCAN+rVV10's structures, and not those methods' own minima or saddles. RPBE has no dispersion term, so can put a state that dispersion binds, as it does a large adsorbed molecule, far too high. Short launches in RPBE start each run, seed its spins, and print the charges of r²SCAN+rVV10's orbitals, which they then hold still. Their energies and forces, of which VASP can warn, aren't used. HSE06's exact exchange is on VASP's coarser grid (PRECFOCK = Fast), which by an estimate puts about 1% of such cases off by 0.02 to 0.05 eV, or over 10% of a small value.", "search": "Paths were searched with the potential PET-MAD (PET-MAD-S 1.6, learned from r²SCAN without spin), with D3(BJ) added. From 2 choices of reacting atoms it relaxed 110 poses with the bonds half made, tried to climb from 18 of them to saddles, and drove the bonds from 10 other starts, and found 11 paths, repeats included. The choices were of these sorts: directly; with its two neighbours drawn together. 4 of the lowest paths were then tried in DFT. The record gives the lowest, preferring those without side reactions. Each saddle has a negative curvature in DFT, and was followed down on both sides. A lower path, or another reaction altogether, may exist. Beside those counts, a second search from 35 new starts, with another learned potential, offered DFT no further path. The lowest product was also sought by a second search, from new starts.", "clusters": "A value “on a cluster” is the slab's in HSE06-D3(BJ), plus the named method's less HSE06-D3(BJ)'s on H16F2Si11, which is cut from each structure around the reacting atoms, with H on its 14 cut bonds. A gas is its own cluster. Those runs are PySCF's, all-electron and scalar-relativistic (X2C), with density fitting and no counterpoise correction. The functionals are in x2c-TZVPPall with added diffuse functions, and the VV10 and rVV10 terms are evaluated on densities that were converged without them. Whatever the cluster leaves out, such as most of a molecule's binding by dispersion, stays the hybrid's. As a test of the cut, the change from r²SCAN+rVV10 to HSE06-D3(BJ) in the barrier differs by 0.02 eV between cluster and slab, or 1% of that value. In six steps of deposition, ωB97M-V's values on a cluster lay a mean 0.07 eV (6%) from its values on the whole slab in our DFT code, mostly binding more, and 0.19 eV (25%) for one adsorption.", "zero_point_terms": "They are harmonic, from the vibrations of 12 atoms at and around the reacting bonds, with all the others held. DFT's are from central differences of 0.03 Å, which soften the turning of an X–H, so that a free H₂'s or HF's reads up to about 200i cm⁻¹. "}, "known_errors": ["Against seven measured activation energies of eliminations from silanes, halodisilanes and germanes in the gas, r²SCAN+rVV10 with zero-point terms was off by 0.18 eV on average (8%), and missed our mark on the changes between like reactions (0.28 eV off, or about 100% of their mean size). On those molecules ωB97M-V (7%) and CCSD(T) (5%) met our marks. Taking SiF₂, SiCl₂, GeCl₂ or GeBr₂ out of a whole dimer on a perfect (100) terrace needed about twice the energy that their measured desorption temperatures imply (2.1 eV or 93% more, for an assumed prefactor of 10¹⁴ per second), which missed our mark, so a real face probably loses them by another route. These checks, and any counts of repeated searches, are from calculations in our DFT code, another code. The quickest 26 of 28 steps that were searched afresh in both codes had the same sort of outcome, though in one a search found only a part of the path. Their r²SCAN+rVV10 barriers and other energies differed by a mean 0.018 eV (under 2%), and by at most 0.05 eV but for two reaction energies (0.13 and 0.28 eV), whose searches probably found different products. The other 2 weren't compared.", "In a random 44 steps with a whole barrier, a harder search from another seed moved that by a mean 0.04 eV (3%), and lowered no highest saddle by over 0.05 eV, but in two it found only a barrier 0.3 or 0.5 eV (5 or 48%) higher. Of eight with a partial or stray path, it lowered one by 1.05 eV (75% of those barriers' mean). Of 11 with no barrier, it gave a saddle in one. ", "Energies are electronic ones, extrapolated to no smearing, with no zero-point, thermal or entropy terms and no spin–orbit coupling. They hold for this slab and coverage, and the slab's size wasn't varied for this case.", "A surface that earlier steps prepared may not be in its lowest form. ", "An earlier step can leave the site far uphill, by up to 4 eV on diamond and SiC and about 1 eV on H-ended (110) faces of Si and Ge. The next step can relieve that strain, which may then be half or more of its reaction energy."], "reacting_bonds": {"mechanism_searched": "The reacting Si atom and its F₂ are drawn away from every atom that holds them.", "site_and_mechanism": "with its two neighbours drawn together", "bonds_to_break": ["Si49–Si46", "Si49–Si58"], "pairs_that_the_search_drew_together": ["Si46–Si58"]}, "outcome": "One saddle was found on the path.", "values": [{"quantity": "barrier", "definition": "The energy of the saddle less that of the surface before the step. The path itself starts 0.05 eV above the latter, and no barrier between those two was calculated.", "eV": {"r²SCAN+rVV10": 2.17, "HSE06-D3(BJ)": 2.2, "rev-vdW-DF2": 1.91, "RPBE": 1.9, "ωB97M-V on a cluster": 2.3}, "agreement": "The slab's 3 methods with dispersion span 0.29 eV, or 13% of r²SCAN+rVV10's value.", "zero_point_term_to_add_eV": {"r²SCAN+rVV10": -0.05}}, {"quantity": "reverse barrier", "definition": "The energy of the saddle less that of the path's end.", "eV": {"r²SCAN+rVV10": 0.48, "HSE06-D3(BJ)": 0.57, "rev-vdW-DF2": 0.65, "RPBE": 0.91, "ωB97M-V on a cluster": 0.91}, "agreement": "The slab's 3 methods with dispersion span 0.17 eV, or 35% of r²SCAN+rVV10's value.", "zero_point_term_to_add_eV": {"r²SCAN+rVV10": 0.02}}, {"quantity": "reaction energy", "definition": "The energy of the products apart less that of the surface before the step. It's negative where the step releases energy. The surface after is the lowest of 2 relaxed forms.", "eV": {"r²SCAN+rVV10": 1.99, "HSE06-D3(BJ)": 2.06, "rev-vdW-DF2": 1.54, "RPBE": 0.76, "ωB97M-V on a cluster": 1.73}, "agreement": "The slab's 3 methods with dispersion agree on the sign, and span 0.52 eV, or 26% of r²SCAN+rVV10's value. RPBE, without dispersion, has the same sign as r²SCAN+rVV10.", "zero_point_term_to_add_eV": {"r²SCAN+rVV10": -0.09}}, {"quantity": "reaction energy before anything leaves", "definition": "The energy of the path's end less that of the surface before the step.", "eV": {"r²SCAN+rVV10": 1.69, "HSE06-D3(BJ)": 1.63, "rev-vdW-DF2": 1.26, "RPBE": 0.99, "ωB97M-V on a cluster": 1.39}, "agreement": "The slab's 3 methods with dispersion agree on the sign, and span 0.43 eV, or 25% of r²SCAN+rVV10's value. RPBE, without dispersion, has the same sign as r²SCAN+rVV10.", "zero_point_term_to_add_eV": {"r²SCAN+rVV10": -0.07}}, {"quantity": "desorption energy of what leaves", "definition": "The energy of the products apart less that of the path's end. It includes the surface's relaxation afterwards, and no barrier to it was searched for.", "eV": {"r²SCAN+rVV10": 0.3, "HSE06-D3(BJ)": 0.43, "rev-vdW-DF2": 0.28, "RPBE": -0.23, "ωB97M-V on a cluster": 0.34}, "agreement": "The slab's 3 methods with dispersion agree on the sign, and span 0.15 eV, or 50% of r²SCAN+rVV10's value. RPBE, without dispersion, has the opposite sign to r²SCAN+rVV10.", "zero_point_term_to_add_eV": {"r²SCAN+rVV10": -0.01}}], "rate_constants": {"about": "log₁₀ of rates in s⁻¹ over one saddle at one site, by harmonic transition-state theory. Each takes its method's energies, and r²SCAN+rVV10's quantum vibrations of the atoms that the zero-point terms cover, with those under 50 cm⁻¹ raised to that. The spread is that of the methods with dispersion. It isn't the whole error, since tunnelling, other paths, anharmonic motion and the other atoms' entropy are left out. None is given where a barrier is too low for the theory, or from a molecule that the method binds by under 3kT. They haven't been checked against measurements, and aren't rates of growth or etching.", "tables": [{"of": "From the surface before the step over the saddle.", "rates": [{"celsius": 25, "log10_per_second": {"r²SCAN+rVV10": -22.6, "HSE06-D3(BJ)": -23.1, "rev-vdW-DF2": -18.2, "RPBE": -18.0, "ωB97M-V on a cluster": -24.9}, "spread_in_decades": 6.7}, {"celsius": 250, "log10_per_second": {"r²SCAN+rVV10": -6.9, "HSE06-D3(BJ)": -7.2, "rev-vdW-DF2": -4.5, "RPBE": -4.3, "ωB97M-V on a cluster": -8.2}, "spread_in_decades": 3.7}, {"celsius": 600, "log10_per_second": {"r²SCAN+rVV10": 1.4, "HSE06-D3(BJ)": 1.2, "rev-vdW-DF2": 2.9, "RPBE": 3.0, "ωB97M-V on a cluster": 0.6}, "spread_in_decades": 2.3}]}, {"of": "Backwards from the path's end over the saddle.", "rates": [{"celsius": 25, "log10_per_second": {"r²SCAN+rVV10": 2.6, "HSE06-D3(BJ)": 1.1, "rev-vdW-DF2": -0.3, "RPBE": null, "ωB97M-V on a cluster": -4.7}, "spread_in_decades": 7.3}, {"celsius": 250, "log10_per_second": {"r²SCAN+rVV10": 6.2, "HSE06-D3(BJ)": 5.3, "rev-vdW-DF2": 4.5, "RPBE": null, "ωB97M-V on a cluster": 2.0}, "spread_in_decades": 4.2}, {"celsius": 600, "log10_per_second": {"r²SCAN+rVV10": 8.0, "HSE06-D3(BJ)": 7.5, "rev-vdW-DF2": 7.1, "RPBE": null, "ωB97M-V on a cluster": 5.6}, "spread_in_decades": 2.4}]}]}, "notes": ["A separate search over sites and conformers found no product of this equation alone that lies more than 0.05 eV below this path's."], "states": {"about": "All of these are r²SCAN+rVV10's, unless a key names another method. An atom's number is its place in the cell, and a bonded neighbour is any atom within about 1.3 times the sum of the covalent radii, which at a saddle can be a mere contact. Energies count from the surface before the step, with any arriving gas far away. An imaginary wavenumber is from DFT's curvature along a direction that the optimiser's model gave, so its size is roughly a lower limit. Stiff vibrations are the harmonic ones above 1300 cm⁻¹, of the atoms around the reacting bonds alone. A slab's gap and edges are those of the whole thin slab at its k-points, surface states and underside included, so they aren't the material's own. Those points omit Γ, so they can overstate even the slab's gap, and serve only to compare states. Where a molecule has no bound empty level, its LUMO is a state of its box. The dipole is the whole cell's, and is positive where its positive end is on top. Bader's charges are left out where their basins were doubtful, and on a slab with covalent bonds between like atoms, where their signs can mislead. Hirshfeld's are on another scale, and are usually several times smaller. ", "in_order": [{"state": "the surface before the step", "is": "a minimum", "energy_eV": 0.0, "lengths_Å": {"Si49–Si46": 2.38, "Si49–Si58": 2.35, "Si46–Si58": 3.89}, "stiff_vibrations_per_cm": [2155, 2170], "bonded_neighbours_Å": {"Si46": "Si37 2.35, Si39 2.35, Si49 2.38, Si28 2.39", "Si49": "F85 1.62, F84 1.62, Si58 2.35, Si46 2.38", "Si58": "H81 1.49, Si51 2.35, Si49 2.35, Si40 2.36"}, "hirshfeld_charges_e": {"Si46": 0.0, "Si49": 0.3, "Si58": 0.07}, "gap_eV": {"r²SCAN+rVV10": 2.05, "HSE06-D3(BJ)": 2.49}, "band_edges_from_the_vacuum_eV": {"r²SCAN+rVV10": {"highest_filled": -5.5, "lowest_empty": -3.45}, "HSE06-D3(BJ)": {"highest_filled": -5.75, "lowest_empty": -3.26}}, "dipole_e_Å": -0.15}, {"state": "the path's start", "is": "a minimum", "energy_eV": 0.05, "lengths_Å": {"Si49–Si46": 2.36, "Si49–Si58": 2.36, "Si46–Si58": 3.9}}, {"state": "the saddle", "is": "a saddle", "energy_eV": 2.17, "lengths_Å": {"Si49–Si46": 2.4, "Si49–Si58": 2.93, "Si46–Si58": 3.13}, "imaginary_wavenumber_per_cm": 238, "stiff_vibrations_per_cm": [2128, 2172], "bonded_neighbours_Å": {"Si46": "Si39 2.35, Si49 2.40, Si37 2.40, Si28 2.42", "Si49": "F85 1.60, F84 1.60, Si46 2.40, Si58 2.93", "Si58": "H81 1.50, Si51 2.35, Si40 2.35, Si49 2.93"}, "hirshfeld_charges_e": {"Si46": 0.03, "Si49": 0.37, "Si58": 0.05}, "gap_eV": {"r²SCAN+rVV10": 1.19, "HSE06-D3(BJ)": 1.57}, "dipole_e_Å": -0.13}, {"state": "the path's end", "is": "a minimum", "energy_eV": 1.69, "lengths_Å": {"Si49–Si46": 3.83, "Si49–Si58": 3.47, "Si46–Si58": 2.53}, "stiff_vibrations_per_cm": [2115, 2152], "bonded_neighbours_Å": {"Si46": "Si28 2.35, Si39 2.36, Si37 2.47, Si58 2.53", "Si49": "F84 1.60, F85 1.61", "Si58": "H81 1.50, Si51 2.35, Si40 2.40, Si46 2.53"}, "hirshfeld_charges_e": {"Si46": 0.02, "Si49": 0.42, "Si58": 0.08}, "gap_eV": {"r²SCAN+rVV10": 1.87, "HSE06-D3(BJ)": 2.29}, "dipole_e_Å": -0.22}, {"state": "the surface after the step", "is": "a minimum", "lengths_Å": {"Si46–Si58": 2.53}, "stiff_vibrations_per_cm": [2148, 2191], "bonded_neighbours_Å": {"Si46": "Si28 2.35, Si39 2.36, Si37 2.47, Si58 2.53", "Si58": "H81 1.49, Si51 2.35, Si40 2.40, Si46 2.53"}, "hirshfeld_charges_e": {"Si46": 0.02, "Si58": 0.09}, "gap_eV": {"r²SCAN+rVV10": 1.86, "HSE06-D3(BJ)": 2.29}, "band_edges_from_the_vacuum_eV": {"r²SCAN+rVV10": {"highest_filled": -5.33, "lowest_empty": -3.47}, "HSE06-D3(BJ)": {"highest_filled": -5.56, "lowest_empty": -3.27}}, "dipole_e_Å": 0.0}, {"state": "the leaving gas", "is": "a molecule of SiF₂", "bonded_neighbours_Å": {"Si49": "F85 1.60, F84 1.60"}, "hirshfeld_charges_e": {"Si49": 0.41}, "homo_lumo_gap_eV": {"r²SCAN+rVV10": 4.47, "HSE06-D3(BJ)": 5.39}}]}, "structures": {"about": "Positions in Å of the reacting groups and the atoms that hold them, with the vacuum along +z. The minima and saddles are r²SCAN+rVV10's. The slab is periodic in its plane, so two bonded atoms may be printed a cell apart.", "the path's start": "Si28 5.77 4.07 11.08; Si37 3.85 1.34 12.98; Si39 7.73 1.29 13.00; Si40 7.65 6.77 12.97; Si46 5.80 2.65 12.98; Si49 6.23 3.62 15.09; Si51 9.66 4.14 14.87; Si58 7.70 5.45 14.92; H81 7.69 6.33 16.13; F84 7.21 2.63 15.90; F85 4.96 3.48 16.06", "the saddle": "Si28 5.78 4.09 11.12; Si37 3.90 1.40 13.00; Si39 7.77 1.30 12.98; Si40 7.62 6.73 12.95; Si46 5.90 2.73 13.11; Si49 5.91 2.72 15.51; Si51 9.55 4.04 14.81; Si58 7.44 5.03 14.57; H81 7.04 5.63 15.88; F84 7.08 2.90 16.58; F85 4.65 3.21 16.37", "the path's end": "Si28 5.79 4.08 11.01; Si37 3.98 1.56 13.10; Si39 7.73 1.34 12.93; Si40 7.56 6.67 12.95; Si46 6.02 2.95 13.06; Si49 5.73 2.92 16.88; Si51 9.41 3.95 14.77; Si58 7.23 4.75 14.35; H81 6.63 5.13 15.66; F84 6.93 3.14 17.91; F85 4.51 3.51 17.74"}, "run_times": ["search for the lowest product with the learned potential PET-MAD and D3(BJ), 2 runs (86 atoms): 131 to 248 s each on 16 vCPUs (AMD EPYC).", "relaxations with the learned potential PET-MAD and D3(BJ) (86 atoms): 125 s on 8 vCPUs (AMD EPYC).", "search for the step's paths with the learned potential PET-MAD and D3(BJ) (86 atoms): 1,802 s on 16 vCPUs (AMD EPYC).", "starts for a second search with the learned potential PET-MAD and D3(BJ) (86 atoms): 324 s on 8 vCPUs (AMD EPYC).", "searches for saddles and their ends with a learned potential, and not DFT (86 atoms): 36 s on one shared H100.", "first guesses at the step's saddles with the learned potential PET-MAD and D3(BJ) (86 atoms): 353 s on 16 vCPUs (AMD EPYC).", "relaxations with a learned potential, and not DFT (83 atoms): 8 s on one shared H100.", "checks of the proposed structures with the learned potential PET-MAD and D3(BJ) (86 atoms): 25 s on 8 vCPUs (Intel Xeon).", "single points of a molecule or a capped cluster in HSE06-D3(BJ), ωB97M-V, r²SCAN+rVV10, in a triple-zeta basis, in PySCF, 4 runs (26 to 29 atoms): 251 to 443 s each on 16 vCPUs (Intel Xeon).", "single points of a molecule or a capped cluster in HSE06-D3(BJ), ωB97M-V, r²SCAN+rVV10, in a triple-zeta basis, in PySCF (3 atoms): 20 s on 8 vCPUs (AMD EPYC)."]}